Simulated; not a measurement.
{"formula": "BaAl2Ge2O8", "space_group": "C2/c", "property": "electronic permittivity and Born charges", "method": {"name": "HSE06 perturbation theory, with the ions held, on the structure from r²SCAN", "program": "dft", "known_error": "In our tests of HSE06 on 19 crystals without moments, the electronic permittivity was typically 2% from the measured one, and at worst 35% too low."}, "notes": ["The indices and the reflectance, at normal incidence, hold well below the gap and above the vibrations, and the polarisability is by Clausius and Mossotti's relation. A single permittivity is a mean over directions, and the single index and the reflectance follow from the mean electronic permittivity. The principal indices are listed lowest first, and the birefringence is their spread.", "Tensors have x along a and y in the plane of a and b, and a Born tensor is that of the atom at its site's listed position, with a row for each direction of the field. An element's sites are numbered in the structure's order.", "The structure's stability wasn't tested in HSE06.", "The remaining notes are on the crystal's structure and ground state.", "A real form can lie above another if it is made at high pressure or temperature. DFT can also misrank two forms, as r²SCAN puts rutile above anatase, and hcp Co above bcc.", "The gap in r²SCAN is typically 20 to 30% too narrow, by our tests."], "structure": {"cell": {"a": 13.64, "b": 13.405, "c": 8.829, "beta": 100.95}, "sites": [["Ba", "8f", 0.1843, 0.2497, 0.2112], ["Al", "8f", 0.0769, 0.1308, 0.5255], ["Al", "8f", 0.1367, 0.4305, 0.8914], ["Ge", "8f", 0.0769, 0.3677, 0.5228], ["Ge", "8f", 0.1389, 0.0693, 0.8946], ["O", "8f", 0.0518, 0.3742, 0.9916], ["O", "8f", 0.0524, 0.1238, 0.9919], ["O", "8f", 0.1053, 0.2489, 0.4606], ["O", "8f", 0.1226, 0.4408, 0.3889], ["O", "8f", 0.1267, 0.059, 0.3921], ["O", "8f", 0.142, 0.1192, 0.7142], ["O", "8f", 0.1425, 0.3809, 0.7107], ["O", "8f", 0.249, 0.3826, 0.9987]], "relaxed_in": "r²SCAN", "starting_structure": "a measured one from the Crystallography Open Database"}, "values": {"electronic_permittivity": 2.61, "refractive_index": 1.61, "principal_refractive_indices": [1.606, 1.614, 1.622], "birefringence": 0.016, "reflectance_below_the_gap": 0.055, "electronic_polarisability_Å3_per_formula_unit": 16.5, "electronic_permittivity_tensor": [[2.6, 0, -0.03], [0, 2.61, 0], [-0.03, 0, 2.61]], "born_charges_e": [{"site": "Ba", "mean": 2.67, "tensor": [[2.6, -0.08, -0.15], [0.02, 2.63, 0.01], [-0.16, -0.03, 2.77]]}, {"site": "Al1", "mean": 2.71, "tensor": [[2.71, -0.06, -0.03], [-0.02, 2.76, 0.14], [0.02, 0.03, 2.65]]}, {"site": "Al2", "mean": 2.7, "tensor": [[2.74, -0.19, -0.02], [-0.08, 2.64, 0.03], [-0.07, 0.29, 2.71]]}, {"site": "Ge1", "mean": 3.13, "tensor": [[3.08, -0.06, -0.04], [-0.01, 3.2, -0.04], [-0.01, -0.02, 3.11]]}, {"site": "Ge2", "mean": 3.09, "tensor": [[3.16, 0.18, 0.01], [0.18, 3.02, -0.03], [0, -0.18, 3.09]]}, {"site": "O1", "mean": -1.78, "tensor": [[-2.5, -0.18, 0.12], [-0.23, -1.46, 0.24], [0.03, 0.19, -1.37]]}, {"site": "O2", "mean": -1.77, "tensor": [[-2.44, 0.21, 0.14], [0.23, -1.47, -0.24], [0.11, -0.23, -1.4]]}, {"site": "O3", "mean": -1.87, "tensor": [[-1.46, 0.08, 0.35], [0.04, -2.48, -0.06], [0.34, -0.02, -1.68]]}, {"site": "O4", "mean": -1.7, "tensor": [[-1.37, -0.25, 0.27], [-0.27, -2.23, 0.28], [0.3, 0.35, -1.49]]}, {"site": "O5", "mean": -1.71, "tensor": [[-1.37, 0.25, 0.25], [0.28, -2.34, -0.3], [0.23, -0.21, -1.43]]}, {"site": "O6", "mean": -1.77, "tensor": [[-1.43, -0.19, -0.14], [-0.2, -1.35, 0.28], [-0.15, 0.33, -2.53]]}, {"site": "O7", "mean": -1.81, "tensor": [[-1.45, 0.19, -0.24], [0.15, -1.38, -0.3], [-0.17, -0.3, -2.6]]}, {"site": "O8", "mean": -1.88, "tensor": [[-2.27, -0.05, -0.51], [-0.11, -1.53, -0.06], [-0.46, -0.05, -1.82]]}]}, "ground_state": {"method": "r²SCAN", "program": "dft", "energy_above_hull_meV_per_atom": 8, "magnetic_order": "none"}, "notes_on_the_results": {"notes": ["The remaining notes are on the crystal's structure and ground state.", "The crystal lies 8 meV per atom above another structure of this formula, one built by analogy with a form of BaAl₂Si₂O₈, in space group P2_1/c."]}, "run_times": {"this_property": ["HSE06 single point (52 atoms, 4 k-points): 19 s on 16 vCPUs (AMD EPYC).", "HSE06 DFPT permittivity and Born charges with their ground state (52 atoms, 4 k-points, further k-points of its own for the field's response): 1.7 min on 32 vCPUs (AMD EPYC).", "Together these used 59 vCPU-minutes."]}}